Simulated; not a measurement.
{"formula": "Zr3Fe2Si3", "space_group": "Cmcm", "property": "surface energy and work function", "of": {"face": "(0 2 1)", "termination": "ZrFe, with Si at 0.73 Å beneath it as cut"}, "method": {"name": "r²SCAN on a slab", "program": "dft", "known_error": "In our r²SCAN tests on four faces of Fe and Ni, work functions were 0.25 to 1.0 eV too low, and Fe's mean surface energy matched measurement; other magnets' are untested."}, "notes": ["Those differ slightly, which adds to the error of any difference between the runs, and can by itself fail a check.", "The slab was started in the crystal's magnetic order, and no other was tried at the face.", "The surface stress is rough: in our test on one face of a metal, it went from 0.8 to 1.9 N/m with the mesh and the thickness.", "The moments are sizes, for each element's outermost atoms, however deep those lie. Each is within a sphere whose radius is about 0.4 of its atom's shortest bond, so a change in that bond at the face changes the value by that alone.", "The cut parts a slightly buckled plane of atoms, and a face that ends in the whole plane can have very different values.", "The cut breaks 16.7 Zr–Zr (3.36 to 3.43 Å), 14.8 Zr–Si (2.75 to 3.04 Å), 11.1 Zr–Fe (3.01 to 3.08 Å), 7.4 Fe–Si (2.29 to 2.32 Å), 1.9 Fe–Fe (2.94 Å) and 1.9 Si–Si (2.49 Å) bonds per nm², for the two new faces together.", "The slab is bare and stoichiometric. A learned potential (PET-OMat) chose its cut and starting positions, from which r²SCAN relaxed it. A reconstruction may have been missed, and no other thickness was tried.", "The remaining notes are on the crystal's structure and ground state.", "r²SCAN puts the magnetic metals Cr, Fe and Co too low in energy beside many of their compounds, so one that has been made can seem unstable, most of all where that element is among its competing phases.", "r²SCAN can give a metal moments that are too large, or that the real one lacks, and can choose the wrong order."], "caution": "The crystal's structure or ground state is in some doubt; see the notes after the results.", "values": {"surface_energy_J_per_m2": 2.11, "work_function_eV": 3.72, "tensile_surface_stress_averaged_over_directions_N_per_m": 1.5, "outer_atoms_move_out_from_slab_middle_A": {"Zr": -0.16, "Fe": -0.08}, "moment_within_spheres_of_topmost_atoms_μB": {"Fe": 2.63}, "their_moment_within_spheres_in_the_crystal_μB": {"Fe": 2.05}}, "structure": {"cell": {"a": 3.831, "b": 10.148, "c": 13.158}, "sites": [["Zr", "4c", 0, 0.1327, 0.25], ["Zr", "8f", 0, 0.4227, 0.1157], ["Fe", "8f", 0, 0.2766, 0.5836], ["Si", "4c", 0, 0.8335, 0.25], ["Si", "8f", 0, 0.1099, 0.042]], "relaxed_in": "r²SCAN", "starting_structure": "a calculated one from the Materials Project", "slab": {"atoms": 96, "thickness_A": 14.2, "surface_cell": {"a": 7.66, "b": 14.23, "gamma": 97.7}}}, "ground_state": {"method": "r²SCAN", "program": "dft", "energy_above_hull_meV_per_atom": 27, "magnetic_order": "antiferromagnetic", "kind_of_order_is_decided_in_this_method": false}, "notes_on_the_results": {"notes": ["Another cut of this face gives 2.16 J/m².", "The remaining notes are on the crystal's structure and ground state.", "The magnetic order is undecided, since the lowest states are too close to rank with confidence.", "In its magnetic order, a distortion shifts atoms by up to 0.02 Å, which is averaged out in the structure that is given."]}, "run_times": {"this_property": ["The learned potential PET-OMat, first guess at the structure, which DFT may not use (32 atoms): 10 s on 4 vCPUs (AMD EPYC).", "The learned potential PET-OMat, screening and relaxations of candidate slabs, 4 runs: from 60 s (at most 96 atoms, 1 face) to 1.8 min (at most 96 atoms, 8 faces) on 16 vCPUs, summing to 5.4 min.", "r²SCAN relaxation in a fixed cell, 4 runs (spin-polarised, cell with vacuum, 6 steps): from 2.9 min (32 atoms, 35 k-points) to 7.4 min (96 atoms, 15 k-points) on 16 vCPUs (AMD EPYC), summing to 18 min.", "r²SCAN single point, 6 runs (spin-polarised): from 2.0 min (32 atoms, 400 k-points) to 8.9 min (96 atoms, 32 k-points, cell with vacuum) on 16 vCPUs (AMD EPYC), summing to 29 min.", "r²SCAN single point (32 atoms, 80 k-points, spin-polarised, cell with vacuum): 14 min on 16 vCPUs (AMD EPYC).", "Together these used 18 vCPU-hours.", "These runs were for 4 cuts of its faces together."]}}